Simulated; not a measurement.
{"formula": "AgCu2SbTe4", "space_group": "I-42m", "property": "surface energy and work function", "of": {"face": "(1 1 2)", "terminations": ["2 Te, with 2 Te at 0.24 Å and AgCu2Sb at 1.01 Å beneath it as cut", "AgCu2Sb, with 2 Te at 0.77 Å beneath it as cut"]}, "method": {"name": "r²SCAN+rVV10 on a slab", "program": "dft", "known_error": "In our r²SCAN tests, work functions were 0.2 eV too low on average and up to 0.7 (37 faces of 16 crystals), and five elements' mean surface energies within 21% of measurement; compounds' are untested."}, "notes": ["The surface stress is rough: in our test on one face of a metal, it went from 0.8 to 1.9 N/m with the mesh and the thickness.", "The cut breaks 3.1 Cu–Te (2.55 Å), 1.5 Ag–Te (2.76 Å) and 1.5 Sb–Te (2.81 Å) bonds per nm², for the two new faces together.", "The slab's two sides differ, so its energy and stress are their means, and any pair of numbers is in the order of the terminations.", "The slab is bare and stoichiometric. A learned potential (PET-OMat) chose its cut and starting positions, from which r²SCAN+rVV10 relaxed it, with its middle held. A reconstruction may have been missed, and no other thickness was tried.", "The values leave out spin–orbit coupling.", "The remaining notes are on the crystal's structure and ground state.", "r²SCAN+rVV10 puts Cu's and Ag's filled d levels too high, so such a compound's gap is typically 0.6 to 1.1 eV too narrow, and can close."], "structure": {"cell": {"a": 6.182, "c": 12.149}, "sites": [["Ag", "2a", 0, 0, 0], ["Cu", "4d", 0, 0.5, 0.25], ["Sb", "2b", 0, 0, 0.5], ["Te", "8i", 0.2465, 0.2465, 0.1418]], "relaxed_in": "r²SCAN+rVV10", "starting_structure": "a calculated one from the Alexandria database", "slab": {"atoms": 24, "thickness_A": 10.6, "surface_cell": {"a": 7.48, "b": 8.74, "gamma": 90.0}}}, "values": {"mean_surface_energy_J_per_m2": 0.4, "work_function_eV": [5.49, 4.42], "mean_tensile_surface_stress_averaged_over_directions_N_per_m": 0.3, "outer_atoms_move_out_from_slab_middle_A": [{"Te": -0.03}, {"Ag": -0.56, "Sb": 0.4, "Cu": -0.56}]}, "ground_state": {"method": "r²SCAN+rVV10", "program": "dft", "energy_above_hull_meV_per_atom": 43, "magnetic_order": "none"}, "run_times": {"this_property": ["The learned potential PET-OMat, first guess at the structure, which DFT may not use (8 atoms): 18 s on 4 vCPUs (Intel Xeon).", "The learned potential PET-OMat, screening and relaxations of candidate slabs, 3 runs (at most 112 atoms): from 51 s (1 face) to 4.3 min (13 faces) on 16 vCPUs, summing to 7.1 min.", "r²SCAN+rVV10 relaxation in a fixed cell (24 atoms, 25 k-points, cell with vacuum, 5 steps): 6 s on one H100 GPU.", "r²SCAN+rVV10 single point (24 atoms, 56 k-points, cell with vacuum): 60 s on 16 vCPUs (AMD EPYC).", "r²SCAN+rVV10 single point, 2 runs: 7.2 min (8 atoms, 1,064 k-points) and 17 min (16 atoms, 432 k-points) on 4 vCPUs.", "r²SCAN+rVV10 relaxation in a fixed cell, 5 runs (cell with vacuum): from 31 s (24 atoms, 36 k-points, 5 steps) to 7.4 min (48 atoms, 18 k-points, 9 steps) on 16 vCPUs, summing to 12 min.", "r²SCAN+rVV10 single point, 7 runs: from 35 s (24 atoms, 81 k-points, cell with vacuum) to 4.1 min (48 atoms, 36 k-points, cell with vacuum) on 16 vCPUs, summing to 12 min.", "r²SCAN+rVV10 single point with band energies (48 atoms, 36 k-points, bands at 14 k-points, cell with vacuum): 1.9 min on 16 vCPUs (AMD EPYC).", "Together these used 11 vCPU-hours and 6 s of an H100.", "These runs were for 6 cuts of its faces together."]}}